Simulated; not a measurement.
{"formula": "PuO(CO3)", "space_group": "P6_3/mmc", "property": "relaxed structure and formation energy", "method": {"name": "r²SCAN+U (U = 1 eV on Pu)", "program": "dft", "known_error": "On 18 oxides and halides of Np and Pu in our tests, each left out of the fit of its elements' energies, it missed measured formation enthalpies by 0.04 eV per atom on average, but, partly against estimated enthalpies, it put some halides 0.05 to 0.27 too low."}, "notes": ["A learned potential took the relaxation's first steps, and DFT finished it. No distortion of lower symmetry was looked for, except any that an order of spins or orbitals brings, so the crystal may be unstable against one.", "The values with spin–orbit coupling rest on a further run, with no atom moved and the spins started along c. All the others leave it out.", "The hull is built from a list of measured and predicted phases of these elements, in the same method. Most of those were relaxed by a learned potential and then loosely by DFT, which in a few left the potential's cell as it was.", "The energies of the metals with a U, and of O₂, F₂ and Cl₂, each have a shift that is fitted to measured formation enthalpies.", "The density takes Pu's mass number as 244.", "A label such as O1 counts that element's sites, in the structure's order.", "The formation energy is relative to Pu's fitted energy, graphite and O₂'s fitted energy.", "Our list of phases has no other structure of this formula, so none was compared.", "The moments on plutonium are the spins alone, without the orbital moment, which opposes the spin and is usually as large or larger. The real moments on plutonium, and their order, may be quite different, or they may vanish.", "Plutonium has no stable isotope, so this crystal is radioactive.", "Its gap is called direct or indirect in the zone of the magnetic cell, which is twice as large as the crystal's primitive cell and folds its bands.", "The formation energy isn't corrected for spin–orbit coupling.", "In our tests on NpO₂ and PuO₂, the gap in r²SCAN+U was 0.9 to 1.4 eV too narrow (against the measured gaps in McCleskey et al., J. Appl. Phys. 113, 013515, 2013).", "With spin–orbit coupling a gap in r²SCAN+U is usually too narrow, so it needn't be nearer the real one than the gap without.", "r²SCAN+U can choose the wrong magnetic order, or give one to a crystal that really has none."], "caution": "Some of these results are doubtful; see the notes after them.", "structure": {"cell": {"a": 5.003, "c": 8.261}, "sites": [["Pu", "2b", 0, 0, 0.25], ["C", "2c", "1/3", "2/3", 0.25], ["O", "2a", 0, 0, 0], ["O", "6h", 0.4811, 0.9622, 0.25]], "relaxed_in": "r²SCAN+U (U = 1 eV on Pu)", "before_relaxation": {"source": "a calculated one from the Alexandria database", "space_group": "P6_3/mmc", "cell": {"a": 5.044, "c": 8.22}, "sites": [["Pu", "2b", 0, 0, 0.25], ["C", "2c", "1/3", "2/3", 0.25], ["O", "2a", 0, 0, 0], ["O", "6h", 0.4813, 0.9626, 0.25]]}}, "values": {"formation_energy_eV_per_atom": -2.502, "energy_above_hull_meV_per_atom": 36, "band_gap_eV": 1.4, "gap_is_direct": false, "least_direct_gap_eV": 1.44, "density_g_per_cm3": 5.93, "volume_Å3_per_atom": 14.93, "magnetic_order": "antiferromagnetic", "kind_of_order_is_decided_in_this_method": true, "net_moment_μB_per_formula_unit": 0.0, "band_gap_with_spin_orbit_eV": 1.26, "dimensions_of_bonding": 3, "is_polar": false, "nearest_neighbours_Å": {"C–O": 1.28, "Pu–O": 2.07}, "neighbours": {"Pu": "8 O (2 at 2.07 and 6 at 2.51 Å, the nearest two 180° apart) [PuO₈ hexagonal bipyramid]", "C": "3 O at 1.28 Å", "O1": "2 Pu at 2.07 Å (180° apart)", "O2": "1 C at 1.28 Å and 2 Pu at 2.51 Å"}, "lowest_mixture_of_other_formulas": [{"formula": "CO2", "space_group": "Pa-3", "share_of_atoms": 0.5, "formation_energy_eV_per_atom": -1.463, "structure_is_from": "the Materials Project"}, {"formula": "PuO2", "space_group": "Fm-3m", "share_of_atoms": 0.5, "formation_energy_eV_per_atom": -3.613, "structure_is_from": "the Materials Project"}], "energy_above_that_mixture_meV_per_atom": 36}, "notes_on_the_results": {"notes": ["Through its 8 O, Pu shares edges with 3 C, and corners with 8 Pu. Through its 3 O, C shares edges with 3 Pu.", "An order of the f orbitals strains the crystal by up to 0.3%, which is averaged out in the structure that is given.", "Occupations of the f shells' natural orbitals, out of 1 for each spin, with U = 1 eV on Pu: Pu, majority 0.99 × 2, 0.98 × 2, 0.26, 0.18, 0.10 and minority 0.17, 0.09, 0.07 × 2, 0.01 × 3. These 5f orbitals are found without spin–orbit coupling, which would mix them, so the real states are combinations of them.", "The electrons with a U may settle in several states, and this is the lowest that a search found in this cell. The orbitals with a U have less symmetry than the starting structure, and the atoms were free to follow."]}, "run_times": {"relaxation_and_ground_state": ["The learned potential PET-OMat, first guess at the structure, which DFT may not use (12 atoms): 10 s on 4 vCPUs (AMD EPYC).", "r²SCAN+U single point, 16 runs (spin-polarised): from 19 s (12 atoms, 48 k-points, light settings) to 2.8 min (12 atoms, 75 k-points) on 4 vCPUs, summing to 17 min.", "r²SCAN+U single point, 3 runs (24 atoms, 54 k-points, spin-polarised, light settings): 52 to 70 s each on 16 vCPUs (Intel Xeon), summing to 2.9 min.", "r²SCAN+U search for the lowest filling of the orbitals, 3 runs (spin-polarised, light settings): from 54 s (24 atoms, 12 k-points) to 6.0 min (12 atoms, 18 k-points) on 4 vCPUs (Intel Xeon), summing to 11 min.", "r²SCAN+U relaxation, 3 runs (12 atoms, spin-polarised): from 3.1 min to 5.4 min (both of those: 48 k-points, 9 steps) on 4 vCPUs (Intel Xeon), summing to 14 min.", "r²SCAN+U relaxation, 3 runs (spin-polarised, 2 steps): from 73 s (12 atoms, 240 k-points) to 2.4 min (24 atoms, 128 k-points) on 16 vCPUs (Intel Xeon), summing to 5.1 min.", "r²SCAN+U single point with band energies, 3 runs (24 atoms, spin-polarised): from 59 s (16 k-points, bands at 13 k-points) to 2.6 min (128 k-points, bands at 76 k-points) on 16 vCPUs (Intel Xeon), summing to 5.7 min.", "r²SCAN+U+SOC single point with band energies, 2 runs (24 atoms, 16 k-points): 4.4 min (bands at 13 k-points) and 35 min (with a search for the band edges over many further k-points) on 16 vCPUs (Intel Xeon).", "Together these used 17 vCPU-hours."]}}